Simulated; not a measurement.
{"formula": "ZnCO3", "space_group": "R-3c", "property": "point defect", "of": {"defect": "Mg on Zn's site"}, "method": {"name": "HSE06 supercell at one k-point, with the atoms held where r²SCAN left them after a search in PBEsol, and corrected for its size", "program": "VASP 6.6.1, with our DFT code for the band gap and the permittivities, and pydefect 0.10.1 for the correction", "known_error": "This sort of defect wasn't checked systematically, but donors' levels deeper than 0.1 eV were 0.3 eV from measured ones on average, and anion vacancies' 0.5 eV."}, "notes": ["Charges from +2 to −2 were calculated, in a supercell of 110 atoms whose images lie 10.3 Å apart. There, at one mean-value k-point, away from Γ, VASP relaxed 14 defect structures with PBEsol, and then, with r²SCAN, the best at each charge that the defect held. A relaxation stops, often at its first step in the second functional, once it is predicted to gain under 4 meV more in the first or 8 meV in the second, and that gain is counted. One that runs out of steps may have up to 50 meV left. The size correction (after Kumagai and Oba) uses a static permittivity of 8.9 to 10.1 by axis.", "An electron that might trap itself beside it wasn't sought.", "The remaining notes are on the crystal's structure and ground state.", "The gap in r²SCAN is typically 20 to 30% too narrow, by our tests."], "caution": "Some of these results are doubtful; see the notes after them.", "structure": {"cell": {"a": 4.65, "c": 14.959}, "sites": [["Zn", "6b", 0, 0, 0], ["C", "6a", 0, 0, 0.25], ["O", "18e", 0.2763, 0, 0.25]], "relaxed_in": "r²SCAN", "starting_structure": "a measured one from the Crystallography Open Database"}, "values": {"stable_charges": null, "transition_levels": null}, "ground_state": {"method": "r²SCAN", "program": "our DFT code", "energy_above_hull_meV_per_atom": 0, "magnetic_order": "none"}, "notes_on_the_results": {"notes": ["VASP then ran HSE06 on two of the defect's structures and on the perfect cell, with the atoms held. Those are the states that were stable in r²SCAN or might become so, and the hybrid hasn't tested any other charge. The valence-band top is the perfect cell's highest level, moved by r²SCAN's step from its k-point to the true top, and the gap of 5.8 eV is HSE06's by our DFT code.", "Its levels in HSE06 aren't settled, since the study in r²SCAN, with self-interaction taken out, traps a hole on it, and the hybrid binds it less than that study does, and by under 0.6 eV if at all, on a structure from that study.", "Counting from the valence-band top, the study from r²SCAN's energies, in the same gap, has (+1/0) at 0.36 eV. That study's energy at a charge of +1 isn't plain r²SCAN's, whose self-interaction tends to spread a carrier. The trapped hole's energy is taken from its orbital, as calculated in the same structure without that carrier. Not all of that study's levels are settled.", "These further numbers aren't settled. By HSE06's own states, at +1 and 0, (+1/0) lies 0.20 eV inside the valence band, and the charge is 0 throughout the gap.", "The remaining notes are on the crystal's structure and ground state.", "Learned potentials relaxed some other structures of this formula and put them higher, and DFT didn't calculate them, so one may still be lower."]}, "run_times": {"this_property": ["Our DFT code, r²SCAN single point (10 atoms, 100 k-points): 6 s on 4 vCPUs (AMD EPYC).", "Our DFT code, HSE06 single point with band energies (10 atoms, 4×4×4 k-mesh, bands at 2 k-points): 12 s on 16 vCPUs (AMD EPYC).", "Our DFT code, r²SCAN single point with band energies (10 atoms, 200 k-points, bands at 4 k-points): 6 s on 4 vCPUs (AMD EPYC).", "Our DFT code, r²SCAN DFPT Γ-point phonons, permittivity and Born charges with their ground state (10 atoms, 100 k-points, further k-points of its own for the field's response): 12 s on 16 vCPUs (AMD EPYC).", "pydefect, finite-size charge corrections, 15 runs: 2 to 5 s each on 4 vCPUs, summing to 39 s.", "Its runs, timed or not, include those on the perfect crystal, and the semilocal search for the defect's structures."]}}